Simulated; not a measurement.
{"formula": "VIrGa", "space_group": "Cmcm", "property": "altermagnetism and spin splitting", "method": {"name": "r²SCAN", "program": "dft", "known_error": "Its classing of a given order agreed with a second analysis for all 137 antiferromagnets in our tests, so it is as sure as the calculated order and structure."}, "notes": ["The values leave out spin–orbit coupling."], "caution": "The crystal's structure or ground state is in some doubt; see the notes after the results.", "structure": {"cell": {"a": 4.201, "b": 9.448, "c": 4.174}, "sites": [["V", "4c", 0, 0.0735, 0.25], ["Ir", "4c", 0, 0.4055, 0.25], ["Ga", "4c", 0, 0.7518, 0.25]], "relaxed_in": "r²SCAN", "starting_structure": "a calculated one from the Alexandria database"}, "values": {"is_altermagnet": false, "largest_spin_moment_within_a_sphere_μB": 1.14}, "ground_state": {"method": "r²SCAN", "program": "dft", "energy_above_hull_meV_per_atom": 35, "magnetic_order": "antiferromagnetic"}, "notes_on_the_results": {"notes": ["In the calculated order, spins are opposed in all of the V–V pairs at 2.51 Å. The real crystal's pattern can be another.", "It isn't an altermagnet, since a translation takes one spin's atoms to the other's, which makes the two spins' bands the same at every k-point. None of the orders that were searched is one.", "The remaining notes are on the crystal's structure and ground state.", "Only some starts reach its moments, and DFT often gives such a metal moments that the real one lacks, so this one's may not be real."]}}